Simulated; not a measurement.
{"formula": "BaIrO4", "space_group": "P-1", "property": "refractive index and optical absorption", "method": {"name": "r²SCAN by independent particles, moved to HSE06's gap, without excitons, local fields, phonons or spin–orbit coupling", "program": "dft", "known_error": "We have no test on magnets, and in our tests on 54 other crystals with direct gaps over 1.2 eV, it missed the refractive index measured below the gap by 3% on average."}, "notes": ["Spin–orbit coupling, which is left out, may change the gap and this spectrum.", "The onsets share the error of HSE06's gap. In our one test on a magnet of a 4d or 5d metal HSE06's gap was about 2 eV wider than the measured one, and in 44 magnetic insulators of 3d metals it missed by 0.7 eV on average.", "The remaining notes are on the crystal's structure and ground state.", "The magnetic orders were compared without spin–orbit coupling, which is strong on Ir, and can change which is lowest.", "r²SCAN can choose the wrong magnetic order, or give one to a crystal that really has none."], "caution": "Some of these results are doubtful; see the notes after them.", "structure": {"cell": {"a": 5.677, "b": 6.207, "c": 6.346, "alpha": 102.33, "beta": 109.86, "gamma": 100.52}, "sites": [["Ba", "2i", 0.1447, 0.2479, 0.3365], ["Ir", "2i", 0.4966, 0.2516, 0.9962], ["O", "2i", 0.2091, 0.139, 0.7269], ["O", "2i", 0.3077, 0.9627, 0.0667], ["O", "2i", 0.3224, 0.6602, 0.6849], ["O", "2i", 0.3229, 0.5075, 0.0783]], "relaxed_in": "r²SCAN", "starting_structure": "a calculated one from the Alexandria database"}, "values": {"refractive_index_at_long_wavelengths": 2.3, "electronic_permittivity": 5.28, "refractive_index_at_589_nm": 2.59, "refractive_index_at_589_nm_by_polarisation": {"at 24° from a": 2.23, "nearly perpendicular to the ac plane": 2.48, "at 44° from c": 3.0}, "birefringence_at_long_wavelengths": 0.443, "birefringence_at_589_nm": 0.769, "abbe_number": null, "onset_of_direct_absorption_at_1_per_μm_eV": 1.81, "onset_above_band_gap_eV": 0.02, "onset_of_direct_absorption_at_10_per_μm_eV": 1.91, "direct_absorption_at_589_nm_per_μm": 5.7, "efficiency_of_an_ideal_solar_cell_0.5_μm_thick_by_direct_absorption_percent": 26.1}, "ground_state": {"method": "r²SCAN", "program": "dft", "energy_above_hull_meV_per_atom": 71, "magnetic_order": "antiferromagnetic", "kind_of_order_is_decided_in_this_method": false}, "notes_on_the_results": {"notes": ["Every transition is moved up by 1.23 eV, which makes the least direct gap 1.81 eV, as in HSE06. That is also its band gap, to within 0.02 eV.", "The transition across r²SCAN's least direct gap is forbidden or nearly so: its Kane energy 2|p|²/m is under 0.01 eV. No transition at that point up to 3.0 eV higher has a mean Kane energy of 1 eV. But absorption is strong just above that gap, so the transition across the least direct gap doesn't describe the edge.", "The polarisations' onsets lie close together: their spread, from where one reaches 1 per μm to where all do, is 0.02 eV.", "Up to 9 eV, the mean ε₂, smoothed, has peaks of 1.7 at 2.2 eV, 6.1 at 4.1 eV, 4.2 at 6.4 eV and 4.4 at 7.7 eV.", "Light of 589 nm lies above the direct gap, so the index there is the real part of a complex one, which we haven't tested and which can change fast with the wavelength. The mean index doesn't rise from 656 nm to 486, where it is 2.82 and 2.36, so it has no Abbe number.", "Sunlight (AM1.5G) offers 19.9 mA/cm² above the band gap of 1.79 eV, of which a film 500 nm thick on a mirror, with no reflection at its front, absorbs 19.1. With only the radiative loss of a perfect absorber with that gap, a film's efficiency would be 26.1%. That is as uncertain as the absorption near the edge.", "The shift exceeds the gap that it corrects, so the strength of the absorption near the edge is uncertain. Where that absorption is strong, the index is uncertain too, even at long wavelengths. In a magnet one shift for all transitions is crude, and those within an ion's own shell, which colour many such crystals, are missing. If p, d or f levels of Ir form a band edge, spin–orbit coupling mixes them, which can brighten a weak or forbidden transition, though not one that parity forbids.", "HSE06 can hold up moments and open a false gap in a compound of a 4d or 5d metal that is really a metal, as many ruthenates and molybdates are.", "The remaining notes are on the crystal's structure and ground state.", "The crystal's relaxation began in space group C2/c with 12 atoms in the primitive cell, and didn't keep that symmetry.", "The magnetic order is undecided, since the lowest states are too close to rank with confidence.", "Without a U, the gap in r²SCAN of a compound with moments on an open d shell can be several times too narrow."]}, "run_times": {"this_property": ["HSE06 single point with band energies (24 atoms, 24 k-points, bands at 2 k-points, spin-polarised): 54 s on 16 vCPUs (AMD EPYC).", "r²SCAN single point with independent-particle optics, 2 runs (24 atoms, 120 k-points, spin-polarised): 55 s (1 k-point for the optics, 72 empty bands) and 34 min (121 empty bands) on 16 vCPUs (AMD EPYC).", "Together these used 9.4 vCPU-hours."]}}